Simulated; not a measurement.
{"formula": "LiCoCl3", "space_group": "P2_1/m", "property": "Bader charges", "method": {"name": "r²SCAN+U+rVV10 (U = 2.3 eV on Co), with Bader's analysis of the density", "program": "our DFT code", "known_error": "In our tests on over 100 crystals, our DFT code's and VASP's mean charges of an element differed by 0.01 e in the median, and by about 0.3 e at most, in perchlorates, where our DFT code's match a calculation with all the electrons."}, "notes": ["Sites are numbered by element in the order of the structure's list, and are given only where an element's atoms differ by 0.05 e or more.", "A Bader charge is not an oxidation state: in a salt it's usually smaller, and in an alloy it also counts how the atoms share the space.", "Our own script averages the atoms' charges, and gives any maximum of the density on a bond between two like atoms of a non-metal or metalloid to those atoms.", "The remaining notes are on the crystal's structure and ground state.", "In our tests on five chlorides and bromides, the gap in r²SCAN with a U was up to 1.5 eV too narrow.", "r²SCAN+U+rVV10 can choose the wrong magnetic order, or give one to a crystal that really has none."], "caution": "The crystal's structure or ground state is in some doubt; see the notes after the results.", "structure": {"cell": {"a": 7.041, "b": 3.653, "c": 8.849, "beta": 100.72}, "sites": [["Li", "2e", 0.1817, 0.25, 0.1314], ["Co", "2e", 0.2949, 0.25, 0.6951], ["Cl", "2e", 0.068, 0.25, 0.8486], ["Cl", "2e", 0.5908, 0.25, 0.8446], ["Cl", "2e", 0.7467, 0.25, 0.4639]], "relaxed_in": "r²SCAN+U+rVV10 (U = 2.3 eV on Co)", "starting_structure": "a calculated one from the Alexandria database"}, "values": {"mean_charges_e": {"Li": 0.91, "Co": 1.24, "Cl": -0.72}, "charges_of_unlike_sites_e": {"Cl1": -0.77, "Cl2": -0.75, "Cl3": -0.64}, "mean_basin_volumes_Å3": {"Li": 3.8, "Co": 12.7, "Cl": 31.5}}, "ground_state": {"method": "r²SCAN+U+rVV10", "program": "our DFT code", "energy_above_hull_meV_per_atom": 62, "magnetic_order": "antiferromagnetic"}, "notes_on_the_results": {"notes": ["The remaining notes are on the crystal's structure and ground state.", "The crystal's relaxation moved far from the starting structure."]}, "run_times": {"this_property": ["Our DFT code, r²SCAN+U+rVV10 single point with Bader charges (20 atoms, 100 k-points, spin-polarised): 59 s on 16 vCPUs (AMD EPYC)."]}}